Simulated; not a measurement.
{"formula": "BaMo(PO4)2", "space_group": "P-1", "property": "dielectric response", "method": {"name": "r²SCAN+U (U = 2.7 eV on Mo) finite displacements for the vibrations and the Born charges, by forces and Berry phases, and HSE06 perturbation theory for the electronic permittivity, at 0 K, in its magnetic order", "program": "dft", "known_error": "In our tests of this method on magnetic insulators in which HSE06 gave a value, most of them with a U, the electronic permittivity was typically 5% from the measured one (12 crystals, whose mean errors reached 10%), and the static one typically 7% (15, many measured at room temperature, whose mean errors reached 21%), but no tested crystal had a moment on a 4d or 5d metal."}, "notes": ["Perturbation theory here doesn't take r²SCAN with spin, so the electronic permittivity is HSE06's, on the same structure.", "The indices and the reflectance, at normal incidence, hold well below the gap and above the vibrations, and the polarisability is by Clausius and Mossotti's relation. A single permittivity is a mean over directions, and the single index and the reflectance follow from the mean electronic permittivity. The principal indices are listed lowest first, and the birefringence is their spread.", "Tensors have x along a and y in the plane of a and b, and a Born tensor is that of the atom at its site's listed position, with a row for each direction of the field. An element's sites are numbered in the structure's order.", "The listed frequencies are harmonic, at Γ and transverse, with each degenerate set given once. Stability away from Γ wasn't calculated.", "The remaining notes are on the crystal's structure and ground state.", "The gap in r²SCAN+U may be too narrow, but a U on Mo or W can also open a gap in a crystal that is really a metal.", "r²SCAN+U can choose the wrong magnetic order, or give one to a crystal that really has none.", "With a U, an order of the d orbitals can distort a crystal far more than it really does."], "structure": {"cell": {"a": 4.881, "b": 4.901, "c": 7.862, "alpha": 85.58, "beta": 86.2, "gamma": 65.49}, "sites": [["Ba", "1a", 0, 0, 0], ["Mo", "1b", 0, 0, 0.5], ["P", "2i", 0.3691, 0.3729, 0.2896], ["O", "2i", 0.2295, 0.2437, 0.4383], ["O", "2i", 0.2504, 0.714, 0.3097], ["O", "2i", 0.2833, 0.7744, 0.6886], ["O", "2i", 0.3079, 0.3168, 0.1127]], "relaxed_in": "r²SCAN+U (U = 2.7 eV on Mo)", "starting_structure": "a measured one from the Crystallography Open Database"}, "values": {"static_permittivity": 11.0, "electronic_permittivity": 3.11, "ionic_permittivity": 7.85, "refractive_index": 1.76, "principal_refractive_indices": [1.72, 1.771, 1.801], "birefringence": 0.081, "reflectance_below_the_gap": 0.076, "electronic_polarisability_Å3_per_formula_unit": 16.8, "static_permittivity_tensor": [[13.6, -2.6, -0.16], [-2.6, 12.0, -0.69], [-0.16, -0.69, 7.29]], "electronic_permittivity_tensor": [[3.23, 0.04, 0], [0.04, 3.11, -0.08], [0, -0.08, 3.0]], "born_charges_e": [{"site": "Ba", "mean": 2.79, "tensor": [[2.43, 0.01, 0.02], [-0.01, 2.48, -0.12], [0.25, 0.16, 3.44]]}, {"site": "Mo", "mean": 4.94, "tensor": [[5.87, 0.32, 0.89], [0.45, 4.9, -0.09], [-0.44, -0.69, 4.07]]}, {"site": "P", "mean": 4.1, "tensor": [[4.43, -0.28, -0.84], [-0.1, 4.33, -0.54], [0.38, 0.05, 3.53]]}, {"site": "O1", "mean": -2.06, "tensor": [[-2.96, -1.06, 1.25], [-1.08, -1.7, 0.83], [0.83, 0.57, -1.53]]}, {"site": "O2", "mean": -1.98, "tensor": [[-1.07, 0.15, 0.15], [0.15, -3.18, -0.67], [0.01, -0.49, -1.69]]}, {"site": "O3", "mean": -2.14, "tensor": [[-2.93, 1.12, -0.84], [0.92, -1.62, 0.56], [-0.64, 0.42, -1.87]]}, {"site": "O4", "mean": -1.78, "tensor": [[-1.62, -0.09, -0.17], [-0.11, -1.52, -0.07], [-0.49, -0.28, -2.2]]}], "infrared_active_frequencies_cm-1": [61, 69, 128, 139, 186, 222, 284, 297, 396, 421, 441, 517, 580, 651, 919, 974, 1002, 1095], "permittivity_that_each_adds": [2.45, 0.65, 0.32, 1.0, 0.29, 0.14, 0.85, 0.58, 0.05, 0.28, 0.14, 0.11, 0.01, 0.08, 0.37, 0.32, 0.07, 0.14], "other_optical_frequencies_cm-1": [104, 159, 196, 212, 254, 357, 421, 463, 524, 568, 656, 897, 1005, 1026, 1177], "highest_polar_longitudinal_frequency_cm-1": 1181}, "ground_state": {"method": "r²SCAN+U", "program": "dft", "energy_above_hull_meV_per_atom": 0, "magnetic_order": "antiferromagnetic"}, "notes_on_the_results": {"notes": ["Of the 7.85 that the ions add to the mean permittivity, 2.45 comes from the vibration at 61 cm⁻¹ (kinetic energy 60% Ba and 26% O), 1.00 from that at 139 cm⁻¹ (57% Ba and 31% O) and 0.85 from that at 284 cm⁻¹ (50% O and 45% Mo). The polar vibrations' mean frequency, weighted by what each adds and taken over inverse squares, is 94 cm⁻¹.", "The lowest optical vibration's kinetic energy is 60% Ba and 26% O, and the highest one's 58% O and 42% P.", "The structure's symmetry forbids piezoelectricity.", "For comparison, the crystal was relaxed again and calculated wholly in PBEsol, with a U of 4.38 eV on Mo. Its volume there is 0.9% smaller. That gives a mean electronic permittivity of 3.44 and a static one of 13.6, with the lowest vibration at 48 cm⁻¹. That relaxation, and any run in PBEsol with phonons or Berry phases, count in this record's times, but not in its values.", "The remaining notes are on the crystal's structure and ground state.", "The crystal's relaxation began in space group C2/m with 12 atoms in the primitive cell, and didn't keep that symmetry."]}, "run_times": {"this_property": ["r²SCAN+U finite-difference Γ-point phonons with their ground state (24 atoms, 54 k-points, spin-polarised): 77 min on 16 vCPUs (AMD EPYC).", "r²SCAN+U single point with Berry-phase polarisation, 37 runs (24 atoms, 96 k-points, spin-polarised): 89 s to 2.9 min each on 16 vCPUs, summing to 85 min.", "HSE06 single point (24 atoms, 16 k-points, spin-polarised): 4.0 min on 16 vCPUs (AMD EPYC).", "HSE06 DFPT permittivity and Born charges with their ground state (24 atoms, 16 k-points, spin-polarised): 21 min on 32 vCPUs (AMD EPYC).", "PBEsol+U single point, 3 runs (24 atoms, spin-polarised): from 7 s (36 k-points) to 27 s (128 k-points) on 16 vCPUs (AMD EPYC), summing to 43 s.", "PBEsol+U single point, 2 runs (24 atoms, 16 k-points, spin-polarised, light settings): 10 s each on 4 vCPUs (AMD EPYC).", "PBEsol+U search for the lowest filling of the orbitals, 2 runs (24 atoms, 12 k-points, spin-polarised, light settings): 10 to 37 s each on 4 vCPUs (AMD EPYC).", "PBEsol+U relaxation (24 atoms, 36 k-points, spin-polarised, 7 steps): 16 s on 16 vCPUs (AMD EPYC).", "PBEsol+U single point with band energies, 2 runs (24 atoms, 128 k-points, spin-polarised): 28 s (bands at 52 k-points) and 34 s (bands at 147 k-points) on 16 vCPUs (AMD EPYC).", "PBEsol+U DFPT Γ-point phonons, permittivity and Born charges with their ground state (24 atoms, 54 k-points, 96-point k-mesh for the field's response in a reduced basis, spin-polarised): 38 min on 16 vCPUs (AMD EPYC).", "Together these used 66 vCPU-hours."]}}